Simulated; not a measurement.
{"formula": "MoCr4Ga", "space_group": "F-43m", "property": "Bader charges", "method": {"name": "r²SCAN, with Bader's analysis of the density", "program": "our DFT code", "known_error": "In our tests on over 100 crystals, our DFT code's and VASP's mean charges of an element differed by 0.01 e in the median, and by about 0.3 e at most, in perchlorates, where our DFT code's match a calculation with all the electrons."}, "notes": ["A Bader charge is not an oxidation state: in a salt it's usually smaller, and in an alloy it also counts how the atoms share the space.", "Our own script averages the atoms' charges, and gives any maximum of the density on a bond between two like atoms of a non-metal or metalloid to those atoms.", "Electrons between the atoms, as in an electride, count as an atom's unless the density has a maximum there.", "The remaining notes are on the crystal's structure and ground state.", "r²SCAN puts the magnetic metals Cr, Fe and Co too low in energy beside many of their compounds, so one that has been made can seem unstable, most of all where that element is among its competing phases."], "values": {"mean_charges_e": {"Mo": 0.0, "Cr": 0.02, "Ga": -0.07}, "mean_basin_volumes_Å3": {"Mo": 16.3, "Cr": 11.4, "Ga": 13.8}}, "structure": {"cell": {"a": 6.716}, "sites": [["Mo", "4a", 0, 0, 0], ["Cr", "16e", 0.6247, 0.6247, 0.6247], ["Ga", "4c", 0.25, 0.25, 0.25]], "relaxed_in": "r²SCAN", "starting_structure": "a calculated one from the Alexandria database"}, "ground_state": {"method": "r²SCAN", "program": "our DFT code", "energy_above_hull_meV_per_atom": 293, "magnetic_order": "none"}, "run_times": {"this_property": ["Our DFT code, r²SCAN single point with Bader charges (6 atoms, 11×11×11 k-mesh): 23 s on 4 vCPUs (Intel Xeon)."]}}